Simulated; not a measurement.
{"formula": "V2Al5", "space_group": "P4/mbm", "property": "electric field gradients and quadrupole couplings", "method": {"name": "r²SCAN", "program": "dft", "known_error": "In our tests on 74 crystals, none a known magnet or with a U, 83 quadrupole couplings lay typically 10% from the measured ones, but small ones can be far off, and in four salts with nearly degenerate d orbitals Fe's Mössbauer splittings were mostly 1.6 to 3 times too large."}, "notes": ["The gradients are for atoms at rest. Vzz is the tensor's principal value of largest size. A coupling is the size of eQVzz/h, for the isotope's tabulated quadrupole moment Q (Stone, IAEA, INDC(NDS)-0833, 2021). A site's number counts its element's sites in the structure's order.", "The gradients are those of the magnetic state, whose order, uneven filling of the orbitals or slight distortion can give a site a gradient or an asymmetry that the structure's symmetry forbids. Where it makes a site's atoms differ, the largest is given. An NQR line leaves out the hyperfine field of that order, which would split it.", "The remaining notes are on the crystal's structure and ground state.", "r²SCAN can give a metal moments that are too large, or that the real one lacks, and can choose the wrong order."], "caution": "Some of these results are doubtful; see the notes after them.", "structure": {"cell": {"a": 9.059, "c": 2.735}, "sites": [["V", "4g", 0.1792, 0.6792, 0], ["Al", "2c", 0, 0.5, 0.5], ["Al", "8j", 0.0603, 0.2041, 0.5]], "relaxed_in": "r²SCAN", "starting_structure": "a guess, made by putting other elements into another crystal's structure, and relaxing or resizing it with learned potentials"}, "values": {"sites": {"V": {"Vzz_1e21_V_per_m2": -3.03, "asymmetry": 0.44, "isotope": "51V", "quadrupole_coupling_size_MHz": 3.81, "highest_NQR_line_MHz": 0.799}, "Al1": {"Vzz_1e21_V_per_m2": -3.43, "asymmetry": 0.88, "Vzz_axis": "at right angles to c", "isotope": "27Al", "quadrupole_coupling_size_MHz": 12.1, "highest_NQR_line_MHz": 3.28}, "Al2": {"Vzz_1e21_V_per_m2": -2.42, "asymmetry": 0.93, "Vzz_axis": "at right angles to c", "isotope": "27Al", "quadrupole_coupling_size_MHz": 8.58, "highest_NQR_line_MHz": 2.29}}}, "ground_state": {"method": "r²SCAN", "program": "dft", "energy_above_hull_meV_per_atom": 78, "magnetic_order": "antiferromagnetic"}, "notes_on_the_results": {"notes": ["By Löwdin's projections, Al1's p orbital along the axis of Vzz holds 0.90 electrons, and the two across it 0.68 each on average; Al2's p orbital along the axis of Vzz holds 0.87 electrons, and the two across it 0.70 each on average. These counts move charge from anions to cations, so they compare only between sites with like neighbours, and to about 0.03 electron. In our tests such counts followed large changes of a gradient, but not always those of about 10%.", "At V, a coarser mesh of k-points may change the gradient by up to a quarter, or by 0.04 × 10²¹ V/m² where it is small.", "Where the asymmetry is near 1, Vzz's sign and axis say little."]}, "run_times": {"this_property": ["r²SCAN single point with electric field gradients, 2 runs (28 atoms, spin-polarised): 20 s (128 k-points) and 25 s (250 k-points) on 16 vCPUs (AMD EPYC).", "r²SCAN single point (28 atoms, 192 k-points, spin-polarised): 41 s on 16 vCPUs (Intel Xeon).", "Together these used 23 vCPU-minutes."]}}